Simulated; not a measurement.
{"formula": "Cd(BrO3)2·2H2O", "space_group": "P2_12_12_1", "property": "orbital make-up of the electronic states", "method": {"name": "r²SCAN+rVV10, with Löwdin's projections of the states", "program": "our DFT code", "known_error": "In our tests on 61 crystals, our DFT code and VASP agreed within 0.05 eV on a centre and 1 point on a share nine times in ten, but another choice of orbitals often changes a share by 10 to 60% of itself, and typically moves a centre by 0.1 eV, or by 0.3 for an early metal's d and 0.7 for a metal's p."}, "notes": ["Our DFT code projects the states on free atoms' orbitals, made orthogonal by Löwdin's method, and our own script averages over energy, so counts and shares are approximate.", "A shell's centre is the mean energy of the middle 80% of its filled states, over all its element's atoms, and its marks are the means around their 10% and 90% points. Its count includes its share of the bonds, so a formally empty shell has one too.", "What a shell has below the lowest energy that is counted, as in the 2s bands of N, O and F, is left out, so its count can be short.", "In our tests against measurement (in arXiv:1505.05245 and arXiv:2007.11150), r²SCAN put the d states of Zn and Cd 1.6 to 3.2 eV too high.", "Energies are from the valence-band top, and states are counted down to −12 eV, or −17 for Cd 4d. A shell may have gaps between its marks, so its centre is a mean and needn't be a level. Weight in a distant band can pull a mark far out, and the centre too.", "The shares of the highest filled and the lowest empty state are means over any states that are degenerate with them. Those within 0.3 eV can differ, since a flatter band nearby can outweigh that state.", "The rest of the states lies in shells that aren't named, such as most elements' outer s, or in no orbital, as between the atoms. Most metals' empty p shells aren't projected on, so their neighbours' counts and shares take in part of that weight.", "These states are calculated without spin–orbit coupling, which would split Br 4p.", "The remaining notes are on the crystal's structure and ground state.", "The gap in r²SCAN+rVV10 is typically 20 to 30% too narrow, by our tests."], "caution": "The crystal's structure or ground state is in some doubt; see the notes after the results.", "values": {"filled_shells": {"Cd 4d": {"electrons_per_atom": 10.0, "centre_eV": -5.59, "lower_mark_eV": -6.5, "upper_mark_eV": -3.9}, "H 1s": {"electrons_per_atom": 0.4, "centre_eV": -6.48, "lower_mark_eV": -7.2, "upper_mark_eV": -3.4}, "Br 4p": {"electrons_per_atom": 2.4, "centre_eV": -5.65, "lower_mark_eV": -7.0, "upper_mark_eV": -2.7}, "O 2p": {"electrons_per_atom": 4.8, "centre_eV": -2.41, "lower_mark_eV": -6.5, "upper_mark_eV": -0.3}}, "shares_within_0.3_eV_of_the_valence_band_top_percent": {"O 2p": 89, "Br 4p": 4, "Cd 4d": 2, "the rest": 5}, "shares_within_0.3_eV_of_the_conduction_band_bottom_percent": {"Br 4p": 46, "O 2p": 37, "H 1s": 1, "the rest": 17}, "shares_of_the_highest_filled_state_percent": {"O 2p": 84, "Br 4p": 6, "Cd 4d": 1, "the rest": 8}, "shares_of_the_lowest_empty_state_percent": {"Br 4p": 46, "O 2p": 35, "the rest": 19}}, "structure": {"cell": {"a": 6.038, "b": 9.138, "c": 12.322}, "sites": [["Cd", "4a", 0.0626, 0.0785, 0.283], ["H", "4a", 0.1451, 0.4735, 0.6155], ["H", "4a", 0.1391, 0.9154, 0.0999], ["H", "4a", 0.2407, 0.9346, 0.5803], ["H", "4a", 0.3025, 0.5911, 0.5746], ["Br", "4a", 0.1737, 0.6499, 0.8848], ["Br", "4a", 0.2043, 0.2114, 0.8863], ["O", "4a", 0.0756, 0.7883, 0.3034], ["O", "4a", 0.1099, 0.7566, 0.7798], ["O", "4a", 0.0882, 0.2701, 0.4236], ["O", "4a", 0.19, 0.7646, 0.51], ["O", "4a", 0.1539, 0.0312, 0.8859], ["O", "4a", 0.2454, 0.5086, 0.3313], ["O", "4a", 0.2981, 0.4864, 0.5913], ["O", "4a", 0.2414, -0.0144, 0.1327]], "relaxed_in": "r²SCAN+rVV10", "starting_structure": "a calculated one from the Materials Project"}, "ground_state": {"method": "r²SCAN+rVV10", "program": "our DFT code", "energy_above_hull_meV_per_atom": 99, "magnetic_order": "none"}, "notes_on_the_results": {"notes": ["The remaining notes are on the crystal's structure and ground state.", "The crystal's relaxation moved far from the starting structure."]}, "run_times": {"this_property": ["Our DFT code, r²SCAN+rVV10 single point with density of states (60 atoms, 36 k-points, 270-point k-mesh for the density of states): 4.1 min on 16 vCPUs (AMD EPYC)."]}}